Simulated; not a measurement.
{"formula": "Ag5Au", "space_group": "P-62m", "property": "orbital make-up of the electronic states", "method": {"name": "r²SCAN, with Löwdin's projections of the states", "program": "our DFT code", "known_error": "In our tests on 61 crystals, our DFT code and VASP agreed within 0.05 eV on a centre and 1 point on a share nine times in ten, but another choice of orbitals often changes a share by 10 to 60% of itself, and typically moves a centre by 0.1 eV, or by 0.3 for an early metal's d and 0.7 for a metal's p."}, "notes": ["Our DFT code projects the states on free atoms' orbitals, made orthogonal by Löwdin's method, and our own script averages over energy, so counts and shares are approximate.", "A shell's centre is the mean energy of the middle 80% of its filled states, over all its element's atoms, and its marks are the means around their 10% and 90% points. Its count includes its share of the bonds, so a formally empty shell has one too.", "Energies are from the Fermi level, and states are counted down to −12 eV. A shell may have gaps between its marks, so its centre is a mean and needn't be a level. Weight in a distant band can pull a mark far out, and the centre too.", "Densities of states are of both spins, and are converged to about 5%, except beside narrow peaks and in dips. Those at the Fermi level are averaged over about 0.1 eV, so beside a steep edge they take in its tail.", "These states are calculated without spin–orbit coupling, which would split Au 5d."], "caution": "Some of these results are doubtful; see the notes after them.", "values": {"filled_shells": {"Ag 4d": {"electrons_per_atom": 9.9, "centre_eV": -4.71, "lower_mark_eV": -6.2, "upper_mark_eV": -3.2}, "Au 5d": {"electrons_per_atom": 9.8, "centre_eV": -4.31, "lower_mark_eV": -6.1, "upper_mark_eV": -2.9}}, "states_at_the_fermi_level_per_eV_per_atom": 0.27, "mean_states_per_eV_per_atom_in_ranges_from_the_fermi_level": {"−1.5 to 0 eV": 0.23, "−0.3 to 0 eV": 0.26, "0 to 0.3 eV": 0.26, "0 to 1.5 eV": 0.26}, "shares_at_the_fermi_level_percent": {"Ag 4d": 12, "Au 5d": 4, "the rest": 84}, "states_at_the_fermi_level_per_eV_per_atom_of_its_element": {"Ag 4d": 0.04, "Au 5d": 0.067}}, "structure": {"cell": {"a": 5.016, "c": 4.779}, "sites": [["Ag", "2c", "1/3", "2/3", 0], ["Ag", "3g", 0.3322, 0, 0.5], ["Au", "1a", 0, 0, 0]], "relaxed_in": "r²SCAN", "starting_structure": "a calculated one from the Alexandria database"}, "ground_state": {"method": "r²SCAN", "program": "our DFT code", "energy_above_hull_meV_per_atom": 7, "magnetic_order": "none"}, "notes_on_the_results": {"notes": ["Within 1.5 eV of the Fermi level the density of states, per eV and atom and averaged over about 0.1 eV, is highest (0.27) at +0.50 eV. Within 1.5 eV of the Fermi level it is lowest (0.21) at −1.40 eV.", "The rest of the states lies in shells that aren't named, such as most elements' outer s, or in no orbital, as between the atoms. At the Fermi level it is so large that the named shells are a poor description. Most metals' empty p shells aren't projected on, so their neighbours' counts and shares take in part of that weight."]}, "run_times": {"this_property": ["Our DFT code, r²SCAN single point with density of states (6 atoms, 8×8×8 k-mesh, 3,150-point k-mesh for the density of states): 43 s on 4 vCPUs (AMD EPYC)."]}}